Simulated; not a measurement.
{"subject": "A step of wet etching: the Si–Si bond of Si(SiH₃)F₂–SiH₃, attacked in water by HF, with no further water molecules", "context": "The cluster is a free molecule that stands for one site of silicon, with no lattice to hold it. The etchant is met in dilute HF. Clusters and etchants are crossed systematically, so this needn't be a workable etch, and one step's rate isn't a film's etch rate.", "cluster_smiles": "F[Si:1](F)([SiH3])[SiH3:2]", "etchant_smiles": "[FH:3]", "numbered_atoms": "1 is the centre, 2 leaves it, and 3 or an atom like it attacks. Protons on N, O, S and halogens are free to move, so the names are of the starting forms.", "total_charge": 0, "method": {"search": "A learned potential (OrbMol-v2), with a correction for the solvent that we fitted to DFT, searched at random for the complexes, intermediates and saddles, with protons passing directly or by way of the other molecules. It kept only paths on which the named etchant breaks the named bond, though a water may bind the centre too, and which leave the cluster's other bonds whole. So an attack by another of the molecules, on another bond or on a capping group may be faster. Most of that search ran on a quicker network that we taught to copy the potential, which then refined the lowest. All structures are closed shells, so no path by way of radicals, or of the solid's own electrons and holes, was searched.", "structures_and_vibrations": "B3LYP-D4 in PySCF, in a C-PCM continuum of water with SMD's radii (but at least 2 Å for metals), then converged the lowest candidates, followed each saddle downhill to both its ends by relaxations in short steps, and gave the vibrations, by differences of its forces. Its basis is def2-SVP on H to F, and def2-TZVP on heavier atoms without the main groups' f functions, with diffuse functions on N, chalcogens and halogens. Every structure, vibration and energy here is from DFT or beyond. ", "energies": "Final energies are single points by PySCF, in the def2-TZVPD basis with density fitting, in SMD's continuum of water at 25 °C, with SMD18's radii for Br and I and at least 2 Å for each metal. Elements past Kr have def2's scalar-relativistic core potentials, and there is no other relativity, no spin–orbit coupling and no counterpoise correction. The second continuum is C-PCM, with 1.2 times the van der Waals radii (1.32 Å for H, and at least 2.4 Å for metals) and no surface tensions. The values in a vacuum are on the same structures. There most ions with two or more negative charges don't bind their last electrons, which only the basis holds in. CCSD(T) is a composite estimate of its basis limit in a vacuum, with ωB97M-V's solvation energy added: Hartree–Fock in quadruple zeta, MP2's correlation extrapolated from triple and quadruple zeta (both by PySCF), and Psi4's DLPNO-CCSD(T) less its local MP2 in triple zeta, with its normal cut-offs, but for a tight one on pairs and looser ones on triples. The bases are jun-cc-pV(n+d)Z for H, B to F and Al to Cl, cc-pwCVnZ for the d block, and aug-cc-pwCVnZ less its highest diffuse shell for the heavier p block, with core potentials from Cu on. The d block's outer cores and the heavier p block's d shells are correlated, and other cores are frozen. On 14 small reactions of ours, the local approximation was 0.014 eV (0.6% of their mean size) from canonical CCSD(T) on average, and at most 0.04 eV (3%), and bound every complex a little too weakly.", "charges_and_bond_orders": "Charges, Wiberg's bond orders (both in intrinsic atomic orbitals) and frontier levels are ωB97M-V's in SMD. Atoms are numbered by their lines in that point's own structure, and angles are in degrees.", "free_energies": "A free energy adds to each method's energy the zero-point and thermal terms of a rigid rotor and harmonic oscillator, with Grimme's free-rotor entropy for soft modes, at 1 mol/L. Each state is the lowest arrangement that was found for it, with no symmetry number or entropy of conformers, so values are for one bond. Changes of conformer and of hydrogen bonds, the moves of protons away from an intermediate's centre or within the reactants' and products' complexes, and a metal's uptake of water are all taken to be fast.", "barriers_and_rates": "The barrier is the largest rise in free energy along the path, from the separate reactants, their complex, or any intermediate that is reached before that rise's top. B3LYP-D4, with estimated thermal terms, judges which minima off the path are so reached. But where such a minimum seemed deep enough to raise the barrier, and its way in lay within about 30 kJ/mol of that top, ωB97M-V at 25 °C settles it for all methods. Every method's barrier is along the path that is lowest by ωB97M-V, which needn't be its own lowest. Rates are Eyring's, with no tunnelling or recrossing. The continuum is that of pure water at 25 °C at every temperature, which is a rough stand-in for a hot or concentrated bath, and its own entropy is counted in the energy. Bringing molecules together costs a gas's entropy here, so a barrier from the separate reactants probably grows too fast with temperature, by roughly 15 kJ/mol in 100 K, and these rates give no reliable activation energy."}, "known_errors": "These calculations missed their check against measurements, in every method. On 31 measured rates of molecules in water, ωB97M-V's barriers are 13 kJ/mol (17%) off on average, which is over a hundredfold in rate. It orders 49 of 53 clearly different pairs of molecules' rates rightly, but its differences are about as far off as the measured ones are large. Against 19 etch rates of Si, Ge and their compounds, each taken as one site's barrier, it's 27 kJ/mol (30%) off, and orders only 16 of 21 clear pairs rightly, so it doesn't predict selectivities. Its 22 activation energies are 30 kJ/mol (51%) too low on average. No molecule tested an oxidation, fluoride's attack on Si, or any bond of Si or Ge but Si–O, and nothing tested HfO₂, ZrO₂, a low-k film or any III–V compound but AlN. For Si–Si and Si–H bonds, ωB97M-V's barriers are 4 kJ/mol (5%) off on average against five etch rates of silicon, in baths with no oxidant. In our own tests, three new searches in place of the one, with an earlier and less thorough way of following them up, moved 102 barriers by 4 kJ/mol (6%) on average, 13 of them by over 10, and by at most 26. Converging and vibrating the structures again in a triple-zeta basis on every atom moved 21 smaller cases' barriers by 1.2 kJ/mol (1.4%) on average, and by at most 4. The forces leave out the grid's response. Adding it, on a finer grid, moved 34 structures' free energies by 0.3 kJ/mol on average (0.4% of a typical barrier), and by at most 3.", "separate_reactants": {"about": "The zero of every level is the cluster alone at 1 mol/L, and the etchant together with its waters at 1 mol/L, each in the continuum.", "cluster": {"centre": "Si2", "centre's_charge": 1.17, "centre's_neighbours": [{"atoms": "Si2–Si5", "group": "SiH₃, which leaves", "length_ang": 2.356, "bond_order": 0.94, "charge": 0.35}, {"atoms": "Si2–F1", "group": "F", "length_ang": 1.63, "bond_order": 0.62, "charge": -0.58, "hydrogen_bonds_accepted": 0, "angle_from_the_leaving_atom": 108}, {"atoms": "Si2–F3", "group": "F", "length_ang": 1.63, "bond_order": 0.62, "charge": -0.58, "hydrogen_bonds_accepted": 0, "angle_from_the_leaving_atom": 108}, {"atoms": "Si2–Si4", "group": "SiH₃", "length_ang": 2.356, "bond_order": 0.94, "charge": 0.35, "angle_from_the_leaving_atom": 120}], "highest_filled_eV": -9.652, "lowest_empty_eV": 0.825}, "etchant_with_its_waters": {"molecules": "HF", "highest_filled_eV": -14.328}}, "mechanism": "direct: no adduct of the new group was found to lie on the path", "lowest_path_found": [{"point": "the reactants' complex", "molecules": "Si₃H₆F₂ + HF", "free_energy_at_25_C_kJ_per_mol": {"ωB97M-V": 21.3, "PBE0-D3(BJ)": 20.1, "r²SCAN-D4": 20.0, "LC-ωPBE-D3(BJ)": 22.8, "CCSD(T)": 21.5, "ωB97M-V in C-PCM": 21.6}, "energy_without_thermal_terms_by_ωB97M-V_kJ_per_mol": -9.8, "centre": "Si2", "centre's_charge": 1.15, "centre's_neighbours": [{"atoms": "Si2–Si5", "group": "SiH₃, which leaves", "length_ang": 2.355, "bond_order": 0.94, "charge": 0.37}, {"atoms": "Si2–F1", "group": "F", "length_ang": 1.626, "bond_order": 0.63, "charge": -0.58, "hydrogen_bonds_accepted": 0, "angle_from_the_leaving_atom": 109}, {"atoms": "Si2–F3", "group": "F", "length_ang": 1.65, "bond_order": 0.59, "charge": -0.56, "hydrogen_bonds_accepted": 1, "angle_from_the_leaving_atom": 107}, {"atoms": "Si2–Si4", "group": "SiH₃", "length_ang": 2.356, "bond_order": 0.94, "charge": 0.36, "angle_from_the_leaving_atom": 121}], "imaginary_modes_counted_as_real_per_cm": ["37i"]}, {"point": "saddle 1", "what": "Between the two ends of its descents, Si2–F6 forms, Si2–Si5 breaks and H13 moves from F6 to Si5.", "unstable_mode_per_cm": "1244i", "that_mode_mostly_changes": ["F6–H13", "Si5–H13"], "free_energy_at_25_C_kJ_per_mol": {"ωB97M-V": 164.1, "PBE0-D3(BJ)": 162.2, "r²SCAN-D4": 144.2, "LC-ωPBE-D3(BJ)": 167.7, "CCSD(T)": 180.0, "ωB97M-V in C-PCM": 166.2}, "energy_without_thermal_terms_by_ωB97M-V_kJ_per_mol": 135.2, "centre": "Si2", "centre's_charge": 1.35, "centre's_neighbours": [{"atoms": "Si2–Si5", "group": "SiH₃, which leaves", "length_ang": 2.619, "bond_order": 0.45, "charge": 0.5}, {"atoms": "Si2–F1", "group": "F", "length_ang": 1.609, "bond_order": 0.65, "charge": -0.56, "hydrogen_bonds_accepted": 0, "angle_from_the_leaving_atom": 112}, {"atoms": "Si2–F3", "group": "F", "length_ang": 1.636, "bond_order": 0.58, "charge": -0.58, "hydrogen_bonds_accepted": 0, "angle_from_the_leaving_atom": 81}, {"atoms": "Si2–Si4", "group": "SiH₃", "length_ang": 2.332, "bond_order": 0.94, "charge": 0.41, "angle_from_the_leaving_atom": 125}, {"atoms": "Si2–F6", "group": "F", "length_ang": 2.153, "bond_order": 0.22, "charge": -0.62, "hydrogen_bonds_accepted": 0, "angle_from_the_leaving_atom": 79}, {"atoms": "Si2–H13", "group": "H", "length_ang": 1.735, "bond_order": 0.29, "charge": 0.17, "angle_from_the_leaving_atom": 43}], "other_changing_bonds": [{"atoms": "Si5–H13", "length_ang": 1.793, "bond_order": 0.38}, {"atoms": "F6–H13", "length_ang": 1.259, "bond_order": 0.24}]}, {"point": "the products' complex", "molecules": "Si₂H₃F₃ + SiH₄", "free_energy_at_25_C_kJ_per_mol": {"ωB97M-V": -132.1, "PBE0-D3(BJ)": -110.2, "r²SCAN-D4": -127.9, "LC-ωPBE-D3(BJ)": -117.5, "CCSD(T)": -127.9, "ωB97M-V in C-PCM": -131.5}, "energy_without_thermal_terms_by_ωB97M-V_kJ_per_mol": -161.7, "centre": "Si2", "centre's_charge": 1.69, "centre's_neighbours": [{"atoms": "Si2–Si5", "group": "SiH₄, which leaves", "length_ang": 4.107, "bond_order": 0, "charge": 0.57}, {"atoms": "Si2–F1", "group": "F", "length_ang": 1.602, "bond_order": 0.65, "charge": -0.57, "hydrogen_bonds_accepted": 0}, {"atoms": "Si2–F3", "group": "F", "length_ang": 1.603, "bond_order": 0.65, "charge": -0.57, "hydrogen_bonds_accepted": 0}, {"atoms": "Si2–Si4", "group": "SiH₃", "length_ang": 2.334, "bond_order": 0.93, "charge": 0.35}, {"atoms": "Si2–F6", "group": "F", "length_ang": 1.603, "bond_order": 0.64, "charge": -0.57, "hydrogen_bonds_accepted": 0}]}], "barrier": {"at_25_C_kJ_per_mol": {"ωB97M-V": 164.1, "PBE0-D3(BJ)": 162.2, "r²SCAN-D4": 144.2, "LC-ωPBE-D3(BJ)": 167.7, "CCSD(T)": 180.0, "ωB97M-V in C-PCM": 166.2}, "range_over_the_methods_kJ_per_mol": 35.8, "that_range_as_percent_of_ωB97M-V's_barrier": 22, "by_ωB97M-V_it_runs": "from the separate reactants to saddle 1", "its_parts_by_ωB97M-V_kJ_per_mol": {"energy_in_a_vacuum": 127.5, "the_continuum": 7.7, "zero_point_energy": -2.6, "thermal_enthalpy": -2.6, "minus_T_times_entropy": 34.1}, "the_same_rise_by_the_structures'_B3LYP-D4_kJ_per_mol": 174.7}, "rates": [{"celsius": 25, "barrier_by_ωB97M-V_kJ_per_mol": 164.1, "log10_of_the_rate_per_second_with_1_mol_per_L_of_etchant": {"ωB97M-V": -16.0, "PBE0-D3(BJ)": -15.6, "r²SCAN-D4": -12.5, "LC-ωPBE-D3(BJ)": -16.6, "CCSD(T)": -18.7, "ωB97M-V in C-PCM": -16.3}, "log10_of_the_dilute_rate_constant_from_the_separate_reactants_by_ωB97M-V_L_per_mol_s": -16.0}, {"celsius": 80, "barrier_by_ωB97M-V_kJ_per_mol": 170.3, "log10_of_the_rate_per_second_with_1_mol_per_L_of_etchant": {"ωB97M-V": -12.3, "PBE0-D3(BJ)": -12.0, "r²SCAN-D4": -9.4, "LC-ωPBE-D3(BJ)": -12.9, "CCSD(T)": -14.7, "ωB97M-V in C-PCM": -12.6}}], "net_reaction": {"about": "That bond's reaction with the neutral reagent, between separate molecules in the continuum with no explicit water, each at 1 mol/L but for water, which is pure. Against eight measured equilibria, ωB97M-V's net reactions are 28 kJ/mol (109%) too favourable for the four in which HF replaces a borate's OH, and 6 (47%) off on average for the rest. Against the NBS tables (Wagman et al., J. Phys. Chem. Ref. Data 11, Suppl. 2, 1982), ωB97M-V in SMD hydrates a lone HF 14 kJ/mol (43%) too weakly, and a water 4 kJ/mol (16%) too strongly, which by itself makes the side with HF too high.", "smiles": "F + F[Si](F)([SiH3])[SiH3] >> F[Si](F)(F)[SiH3] + [SiH4]", "free_energy_at_25_C_kJ_per_mol": {"ωB97M-V": -158.3, "PBE0-D3(BJ)": -135.7, "r²SCAN-D4": -154.2, "LC-ωPBE-D3(BJ)": -142.3, "CCSD(T)": -155.2, "ωB97M-V in C-PCM": -159.9}, "energy_without_thermal_terms_by_ωB97M-V_kJ_per_mol": -152.3}, "starts_in_the_search": 18266, "series": ["Si–SiH₃, with F or SiH₃ on the centre, in which what changes is the number of SiH₃ groups on the centre", "Si(SiH₃)–SiH₃, with H or F on the centre, in which what changes is the number of F groups on the centre", "Si(SiH₃)–SiH₃, with OH or F on the centre, in which what changes is the number of F groups on the centre", "MF₂ with two M′H₃ groups, one of which leaves, in which what changes is the elements M and M′", "Si(SiH₃)F₂–SiH₃ with each etchant"], "structures_ang": {"the separate cluster": ["F 0.910 0.989 1.767", "Si 0.670 0.075 0.439", "F 2.112 -0.649 0.212", "Si 0.292 1.518 -1.384", "Si -0.909 -1.588 0.980", "H 1.452 2.432 -1.536", "H -0.944 2.298 -1.127", "H 0.124 0.700 -2.611", "H -2.196 -0.929 1.316", "H -0.420 -2.374 2.141", "H -1.090 -2.474 -0.197"], "the reactants' complex": ["F -0.104 -0.093 2.112", "Si -0.031 0.139 0.504", "F -1.621 0.084 0.066", "Si 1.032 -1.721 -0.477", "Si 0.728 2.330 0.092", "F -3.553 -1.702 -0.191", "H 1.019 -1.544 -1.950", "H 2.429 -1.773 0.018", "H 0.300 -2.955 -0.097", "H -0.141 3.291 0.816", "H 2.128 2.433 0.572", "H 0.672 2.578 -1.370", "H -2.860 -1.068 -0.094"], "saddle 1": ["F -1.405 -1.630 0.852", "Si -0.473 -0.353 0.553", "F -1.452 0.838 1.099", "Si 1.569 -0.135 1.660", "Si -1.050 0.765 -1.743", "F 0.599 -1.624 -0.815", "H 1.378 0.632 2.913", "H 2.071 -1.501 1.933", "H 2.472 0.590 0.734", "H -0.568 0.294 -3.062", "H -0.515 2.097 -1.397", "H -2.516 0.653 -1.607", "H -0.107 -0.627 -1.120"], "the products' complex": ["F 0.139 -2.129 1.501", "Si 1.186 -1.050 0.947", "F 2.602 -1.497 1.549", "Si 1.208 -0.853 -1.379", "Si -1.923 1.536 0.229", "F 0.825 0.312 1.711", "H 1.968 0.375 -1.706", "H 1.880 -2.061 -1.911", "H -0.193 -0.766 -1.845", "H -1.971 2.221 1.543", "H -3.097 1.936 -0.586", "H -1.946 0.066 0.432", "H -0.678 1.910 -0.485"]}, "run_times": ["search by a learned potential (OrbMol-v2) plus a model of solvation, 2 runs (11 to 13 atoms): 17 to 1,258 s each on 16 vCPUs (AMD EPYC).", "convergence of saddles, with the descents to their ends, by B3LYP-D4 in C-PCM water, in PySCF (13 atoms): 301 s on 4 vCPUs (Intel Xeon).", "relaxation of the lowest candidates by B3LYP-D4 in C-PCM water, in PySCF, 6 runs (2 to 13 atoms): 12 to 338 s each on 4 vCPUs (AMD EPYC, Intel Xeon).", "vibrations by B3LYP-D4 in C-PCM water, in PySCF, 3 runs (13 atoms): 87 to 131 s each on 16 vCPUs (AMD EPYC, Intel Xeon).", "vibrations by B3LYP-D4 in C-PCM water, in PySCF, 4 runs (2 to 11 atoms): 7 to 132 s each on 4 vCPUs (AMD EPYC, Intel Xeon).", "search by a learned potential (OrbMol-v2) plus a model of solvation, 3 runs (2 to 8 atoms): 11 to 22 s each on 4 vCPUs (AMD EPYC).", "def2-TZVPD single points in PySCF, in four functionals in SMD water, and in ωB97M-V also in C-PCM and a vacuum, 7 runs (2 to 13 atoms): 11 to 167 s each on 4 vCPUs (AMD EPYC, Intel Xeon)."]}